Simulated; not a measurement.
{"step": "cyclo[CH2CH2CH2CH2CHCH]* → cyclo[CH2CH2CH2CHCHCH]* + H*", "face": "Mo₃Si(110)", "about": "Part of a network of reactions for the thermal atomic layer deposition of Mo3Si on itself. The slab was cut from the crystal at rev-vdW-DF2's lattice (a = 4.891 Å), and is 6.7 Å thick, with its lowest 44% of atoms held and Si outermost. In rev-vdW-DF2 it had the lowest surface energy of 15 endings of 5 low-index faces that aren't polar, each in its smallest cell, at chemical potentials midway between those of the film's equilibria with its two neighbouring solids. In rev-vdW-DF2's tests of this slab with Cl, CO and an adatom, a finer k-mesh than the energies' moved an energy of adsorption by up to 0.008 eV (0.5%), a wider cell (where the site was the same) by 0.005 eV (0.3%), and more held layers by 0.05 eV (3.1%), where the percentages are of those energies' mean size.", "method": "Plane-wave PAW DFT in our DFT code. rev-vdW-DF2 made the structures and vibrations, from starts that learned potentials proposed, and r²SCAN+rVV10, optB88-vdW and RPBE are single points on those structures. optB88-vdW is close kin to rev-vdW-DF2, so their agreement shows little, and RPBE has no dispersion, so it binds large fragments too weakly. A star marks what is adsorbed. Each fragment is alone in its cell on a clean face, where a film that grows is crowded and rough. Energies are electronic, with no zero-point energy unless they say so. The slab is Mo48Si24, with its lowest 32 atoms held, in a cell of 1.35 nm² by 25 Å, with a dipole correction. Its k-mesh is 2×2 shifted for structures and 3×3 shifted for energies, which are extrapolated from a Gaussian smearing of 0.2 eV. Each energy had a search for lower electronic states. rev-vdW-DF2's also tested for a magnet, and the other methods have spin only where it found one. Wavenumbers are with the slab held still, so by the reduced mass the stretch of a bond to one of its atoms is too low, by up to about half where that atom is much the lighter. Reactants and products are each at their lowest found, and apart, from runs that aren't among those timed here. Free molecules and solids were relaxed in rev-vdW-DF2 too, in cells and meshes of their own, and each method has one cutoff for them and the slab. Atoms count as bonded within 1.22 times the sum of their covalent radii plus 0.1 Å, and hollows of different stacking aren't told apart.", "search": "The learned potential PET-MAD began 18 scans and 40 guesses with the bonds half made, and refined the lowest, which it also tried at 24 other places. Another learned potential climbed from 32 copies of the lowest tops. DFT tried 3 of the lowest paths, and a lower one may exist. Moves between sites and conformers are taken to be faster than the step. One calculator jumped between all these structures, which is the likely cause of any warning on its trajectory's energy.", "known_errors": ["Against 15 barriers of small molecules on Ru, Rh, Ir and NiAl, derived from measurements (three are those of functionals that match molecular beams, one of them RPBE), the mean absolute error was 0.41 eV (46% of the mean size) in rev-vdW-DF2, 0.50 (55%) in r²SCAN+rVV10, 0.35 (39%) in optB88-vdW and 0.16 (18%) in RPBE. On average rev-vdW-DF2 put the 7 from the gas 0.56 eV (77%) too low, the 5 splittings on the surface 0.29 eV (31%) too low and the 3 recombinations 0.28 eV (22%) too high. In rev-vdW-DF2, 29 differences between them of over 0.2 eV (0.87 on average) were 58% off, and 86% had the right sign. So rev-vdW-DF2 missed our pass mark (0.2 eV and 25%, with differences under 50% off and 85% right in sign). RPBE met it. Trends between faces are barely tested. No measured case had a halogen, a precursor or a large ligand, or was on Mo or a silicide.", "A random 162 steps were searched again on PET-MAD alone, about three times as hard and from another seed. In rev-vdW-DF2 its top was over 0.1 eV lower (about 14% of a typical barrier) in 24, and that much higher in 11. Only 10 of the lower ones were converged saddles that lead to the products, and those were at most 0.5 eV lower.", "As a test of the program alone, VASP made r²SCAN+rVV10 single points on the same structures for 1099 steps of smaller fragments without spin. Its barriers differed from our DFT code's by a mean 0.004 eV (0.6% of their mean size), and by at most 0.03."], "outcome": "The top is a saddle that was converged on DFT's forces, with a negative curvature along its mode. DFT relaxations from its two sides gave the structures before and after it. Those could stop at 0.05 eV/Å, so either may be a shelf and no true minimum.", "top_above_the_reactants_eV": {"rev-vdW-DF2": 0.45, "r²SCAN+rVV10": 0.49, "optB88-vdW": 0.6, "RPBE": 0.86, "range": "0.41 eV, 68% of their mean size (0.15 eV without RPBE)"}, "top_above_the_free_molecule_eV": {"rev-vdW-DF2": -0.18, "r²SCAN+rVV10": -0.19, "optB88-vdW": -0.11, "RPBE": 1.15, "range": "1.34 eV, 329% of their mean size (0.08 eV without RPBE)", "signs": "differ, but only by RPBE's"}, "reaction_energy_eV": {"rev-vdW-DF2": -0.1, "r²SCAN+rVV10": -0.11, "optB88-vdW": 0.03, "RPBE": 0.31, "range": "0.42 eV, 305% of their mean size (0.14 eV without RPBE)", "signs": "differ, but only by RPBE's"}, "rates": {"about": "By transition-state theory, at kT/h over the highest in free energy of the top and the two sides, with no tunnelling, diffusion or count of equivalent paths. Where two fragments meet, a constant is per site, and is to be multiplied by both coverages. The adsorbate's atoms vibrate harmonically on a rigid slab, with imaginary modes and those under 50 cm⁻¹ raised to that, which understates the entropy of what is loosely bound.", "°C": [200, 300, 400], "forward": {"rev-vdW-DF2_zero_point_change_to_the_top_eV": -0.18, "rev-vdW-DF2_prefactor_over_the_top_at_300_°C_per_s": "2.4e+11", "log10_rate_constant_per_s": {"rev-vdW-DF2": [8.5, 9.0, 9.4], "r²SCAN+rVV10": [8.0, 8.6, 9.0], "optB88-vdW": [6.9, 7.7, 8.3], "RPBE": [4.1, 5.4, 6.3], "range": [4.4, 3.6, 3.1], "range_without_RPBE": [1.6, 1.3, 1.1]}}, "backward": {"rev-vdW-DF2_zero_point_change_to_the_top_eV": -0.05, "rev-vdW-DF2_prefactor_over_the_top_at_300_°C_per_s": "8.5e+12", "log10_rate_constant_per_s": {"rev-vdW-DF2": [7.6, 8.6, 9.3], "r²SCAN+rVV10": [7.1, 8.1, 8.9], "optB88-vdW": [7.4, 8.4, 9.1], "RPBE": [7.6, 8.6, 9.3], "range": [0.5, 0.5, 0.4], "range_without_RPBE": [0.5, 0.5, 0.4]}}, "from_the_gas": {"about": "Of an ideal gas that is trapped at every collision, and then either leaves or takes this step, on 15 sites a nm².", "collisions_per_site_and_s_at_10_Pa": [8900.0, 8100.0, 7500.0], "log10_chance_per_collision": {"rev-vdW-DF2": [-1.8, -2.2, -2.5], "r²SCAN+rVV10": [-1.7, -2.1, -2.4], "optB88-vdW": [-2.6, -2.9, -3.1], "RPBE": [-15.9, -13.9, -12.4], "range": [14.2, 11.8, 10.0], "range_without_RPBE": [0.9, 0.8, 0.7]}}}, "in_rev-vdW-DF2": {"apart": {"cyclo[CH2CH2CH2CH2CHCH]*": "no bond to the slab", "cyclo[CH2CH2CH2CHCHCH]*": "C to 1 Mo; C to 1 Si", "H*": "H to 3 Mo"}, "along_the_path": {"before": {"eV_against_the_top_on_the_structures_mesh": -0.2, "parting_C5–H7_Å": 1.2, "bonded": "C to 1 Si; C to 1 Mo and 1 Si; C to 1 Mo; H to 1 Mo"}, "top": {"eV_against_the_top_on_the_structures_mesh": 0.0, "parting_C5–H7_Å": 1.65, "bonded": "C to 1 Si; C to 1 Mo (×2); H to 1 Mo"}, "after": {"eV_against_the_top_on_the_structures_mesh": -0.25, "parting_C5–H7_Å": 2.41, "bonded": "C to 1 Si; H to 2 Mo and 1 Si"}}, "at_the_top": {"bonds_to_the_slab_Å": {"C1–Si(s)": [1.93], "C3–Mo(s)": [2.51], "C5–Mo(s)": [2.57], "H7–Mo(s)": [1.8]}, "own_bonds_Å": {"C1–C3": 1.5, "C3–C5": 1.41, "C5–C8": 1.52, "C8–C11": 1.52, "C1–C14": 1.53, "C11–C14": 1.53}, "bader_charge_e": -0.85, "bader_charges_e": {"C1": -0.56, "C3": -0.16, "C5": -0.1, "C8": 0.04, "C11": 0.04, "C14": 0.05}, "work_function_eV": {"clean": 4.7, "with_it": 4.08}, "d_band_centre_of_the_bonded_atoms_when_clean_eV": -0.28, "largest_move_of_a_slab_atom_Å": 0.23, "wavenumbers_cm-1": "723i 71 94 114 168 199 276 320 391 437 456 538 554 663 777 799 826 857 885 925 979 1012 1031 1054 1077 1108 1137 1185 1239 1269 1302 1305 1330 1346 1396 1405 1430 1437 1558 2783 2893 2899 2926 2944 2966 2968 3021 3056", "structure_Å": "C1 0.00 0.00 1.97; H2 0.34 1.03 2.16; C3 1.17 -0.93 1.82; H4 2.15 -0.48 1.64; C5 1.11 -2.28 2.20; H6 2.07 -2.75 2.44; H7 0.93 -3.35 0.96; C8 -0.06 -2.80 3.01; H9 0.27 -2.78 4.07; H10 -0.27 -3.86 2.77; C11 -1.33 -1.96 2.87; H12 -1.80 -2.17 1.88; H13 -2.07 -2.28 3.62; C14 -1.05 -0.46 2.98; H15 -0.70 -0.24 4.00; H16 -1.99 0.11 2.83; Si(s) -0.47 -0.09 0.10; Mo(s) 1.18 -2.16 -0.36"}}, "notes": ["In RPBE the reactant lies above the free molecule at this structure, so that method's rates here mean little.", "No barrier was sought between the gas and its adsorbed state."], "run_times": ["a search for a fragment's poses with the learned potential PET-MAD (88 atoms): 580 s on 16 vCPUs (Intel Xeon).", "a search for a step's saddles with the learned potential PET-MAD (88 atoms): 952 s on 16 vCPUs (AMD EPYC).", "rev-vdW-DF2 search for a saddle and its ends in our DFT code, with the learned potential PET-MAD choosing the steps (88 atoms): 2,585 s on 16 vCPUs (Intel Xeon).", "rev-vdW-DF2 relaxation of a slab in our DFT code (72 atoms): 31 s on 16 vCPUs (AMD EPYC).", "rev-vdW-DF2 single point on a slab in our DFT code, with a search for lower electronic states, 3 runs (72 to 88 atoms): 15 to 285 s each on 16 vCPUs (AMD EPYC).", "r²SCAN+rVV10 single point on a slab in our DFT code, with a search for lower electronic states, 2 runs (72 to 88 atoms): 108 to 155 s each on 16 vCPUs (AMD EPYC).", "optB88-vdW single point on a slab in our DFT code, with a search for lower electronic states, 2 runs (72 to 88 atoms): 43 to 149 s each on 16 vCPUs (AMD EPYC, Intel Xeon).", "RPBE single point on a slab in our DFT code, with a search for lower electronic states, 2 runs (72 to 88 atoms): 35 to 65 s each on 16 vCPUs (AMD EPYC, Intel Xeon).", "searches for saddles and their ends with a learned potential, and not DFT (88 atoms): 6 s on one shared H100.", "rev-vdW-DF2 force constants of an adsorbate by finite differences in our DFT code, 3 runs (88 atoms): 450 to 1,495 s each on 16 vCPUs (AMD EPYC, Intel Xeon)."]}